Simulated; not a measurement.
{"material": "amorphous SiO₂/largely crystalline HfO₂ with an oxide layer of 50% Ge and 50% La", "family": "dipole layers between amorphous silica and largely crystalline hafnia", "design": {"dopant": "Ge", "codopant": "La", "share": 50}, "added_cations_1e14_per_cm2": {"Ge": 3.63, "La": 3.63}, "method": "Learned potentials made this structure. NEP89 quenched the two films, and PET-MAD relaxed them, and then, with every mass set to 25 u, melted the middle of the stack at 5000 K, held it at 3200 K for 4.5 ps, cooled it to 1400 K in 9 ps and then to 100 K, and relaxed it. r²SCAN at 500 eV (PAW, Γ point, dipole correction) then relaxed it for up to 12 steps, towards 0.12 eV/Å. Atoms tagged 0 stayed where the potentials put them, and those tagged 2 moved as one body. The undoped stacks' and crystalline oxides' values were calculated beforehand in the DFT code, with the same PAW files. A threshold shift is the vacuum step of a blank, which is the same stack with a layer of HfO₂, less this stack's.", "check_against_measurements": "This method missed its check: for six elements, differences between mean shifts were 0.32 V off, where 0.25 was allowed and predicting no change gives 0.44. That supports a large change's direction, and not its size. The other quantities are unchecked. No measured shift was compared for Ge.", "limits": "There is no silicon channel, gate metal or fixed charge, and the layer was put at the interface by hand. The potentials have no explicit long-range electrostatics. PET-MAD's energies favour large dipoles more than r²SCAN's do, so it probably exaggerates differences between layers. The slab's free faces can set its gap. The melt's height is fixed by an assumed volume for each oxide, which the added thickness mostly repeats.", "note": "This is one small glass. Its step scatters from glass to glass by 0.6 to 1.2 V, depending on the layer, so only the mean of many is a prediction. A state's shares are as the DFT code divides it among the atoms, and another division would give other shares.", "zero_of_the_shifts": "The blank only adds HfO₂ to HfO₂, which should shift nothing, yet its vacuum step lies 0.26 ± 0.05 V from that of the stack with no layer, for an unknown cause. So the zero of these shifts is unsure by about that much, and those from the blank were mostly more negative than the measured ones.", "threshold_shift_of_all_cells_V": {"mean": -0.325, "standard_error": 0.071, "cells": 128, "mean_from_the_stack_with_no_layer": -0.06}, "r2SCAN": {"vacuum_step_hafnia_less_silica_eV": -0.21, "slab_gap_eV": 4.049, "highest_filled_state_shares": {"O": 0.96, "Si": 0.0, "Hf": 0.04, "Ge": 0.0, "La": 0.0}, "lowest_empty_state_shares": {"O": 0.59, "Si": 0.04, "Hf": 0.16, "Ge": 0.12, "La": 0.09}, "threshold_shift_V": -1.142, "largest_force_left_eV_per_angstrom": 0.114, "dopants": {"Ge": {"effective_coordination_number": 4.17, "oxygen_bond_angstrom": 1.769, "share_of_its_oxygens_on_Si": 0.06, "share_of_its_oxygens_on_Hf": 0.81}, "La": {"effective_coordination_number": 5.42, "oxygen_bond_angstrom": 2.438, "share_of_its_oxygens_on_Si": 0.33, "share_of_its_oxygens_on_Hf": 0.67}}, "Si_O_Si_bridges": 44, "oxygens_on_one_Si": 8, "O_O_bonds": 0}, "structure_from_the_learned_potentials": {"cell_angstrom": [10.5, 10.5, 29.0], "elements": "O O O O Si O O Si O Si O Si O O O O O Si Si O O Si Si Si O Si O O O Si O O O Si Si O O O Si O Si O O Si O Si O O Si O O O O O Si O O O O O O Si O Si Si O O O Si O O Si O O Hf O O O O O Hf O Hf Hf O O O Hf Hf O Hf Hf O O Hf Hf O O O O O O O O O Hf O O Hf Hf O O O O O O O Hf O O O Hf Hf Hf O Hf Hf O O O Hf O O O Hf O O O Hf O Hf O Hf O O O Ge O La Ge O O Ge O O O O O O O La O Ge La O La", "tags": "1110101011001110101010100111111101010000011100000000000110011100111100011122121222121121222221111111221212212122121121211121112222122112211121221111111111111111111111", "positions_angstrom": [[1.432, 8.148, 12.324], [7.801, 8.222, 9.622], [4.669, 0.422, 12.341], [5.884, 2.443, 5.408], [8.243, 0.927, 12.178], [0.564, 1.267, 5.323], [7.871, 10.302, 11.095], [8.22, 1.629, 8.208], [8.895, 5.976, 9.164], [3.138, 5.78, 10.05], [4.979, 0.571, 7.173], [3.121, 4.092, 7.59], [6.771, 8.038, 12.082], [1.86, 6.583, 9.452], [9.304, 8.431, 11.924], [8.508, 2.124, 5.168], [4.149, 9.978, 14.904], [9.2, 8.319, 5.785], [1.616, 8.115, 8.896], [8.0, 7.351, 5.179], [5.571, 0.855, 9.817], [5.835, 0.018, 8.426], [7.859, 8.693, 11.148], [1.862, 1.843, 8.685], [3.276, 1.653, 5.539], [4.311, 7.984, 8.898], [8.483, 2.1, 9.695], [0.558, 1.577, 9.624], [10.418, 6.268, 11.298], [0.2, 7.842, 11.322], [8.065, 5.031, 11.562], [3.631, 4.852, 8.877], [7.012, 6.582, 7.456], [9.307, 5.298, 10.594], [3.934, 6.487, 6.077], [3.006, 8.904, 9.216], [9.583, 1.3, 7.404], [5.411, 6.386, 5.383], [4.66, 1.943, 6.357], [0.157, 7.94, 5.136], [6.974, 6.236, 5.855], [9.719, 0.967, 15.826], [2.93, 2.252, 9.856], [9.913, 2.373, 10.413], [1.915, 0.639, 7.593], [9.534, 1.0, 5.801], [1.792, 3.168, 7.722], [2.84, 7.321, 5.218], [8.152, 7.243, 8.416], [7.395, 0.229, 8.02], [2.162, 9.77, 5.332], [4.149, 7.168, 7.519], [7.429, 4.682, 5.536], [3.195, 5.057, 6.302], [1.643, 8.293, 5.715], [4.855, 2.944, 11.372], [4.326, 6.935, 10.196], [9.048, 9.944, 5.534], [7.467, 2.858, 7.45], [0.164, 3.709, 16.62], [1.774, 10.338, 14.054], [5.475, 1.414, 11.346], [4.41, 3.12, 7.447], [1.981, 0.748, 5.948], [3.218, 3.084, 11.261], [0.417, 8.582, 9.876], [5.55, 8.969, 8.731], [2.598, 2.397, 12.56], [7.337, 3.072, 5.842], [9.196, 7.953, 7.388], [1.437, 8.235, 7.312], [8.357, 1.118, 15.094], [6.92, 1.875, 12.058], [0.296, 3.24, 20.048], [2.227, 0.531, 23.436], [0.475, 6.93, 23.861], [6.054, 8.975, 18.049], [2.23, 9.778, 21.852], [4.765, 0.932, 17.001], [5.728, 9.785, 21.849], [9.226, 0.532, 23.434], [5.728, 7.258, 22.05], [8.971, 2.249, 19.262], [5.727, 0.535, 23.433], [0.531, 8.701, 20.213], [7.455, 3.259, 20.22], [5.727, 2.008, 22.043], [5.641, 9.649, 16.197], [7.478, 8.372, 22.332], [7.478, 4.49, 23.806], [5.727, 5.784, 23.437], [0.479, 3.117, 22.334], [3.978, 4.489, 23.809], [4.118, 8.697, 20.179], [6.078, 2.462, 16.333], [2.355, 9.304, 19.574], [8.054, 2.797, 17.579], [2.513, 7.61, 14.849], [4.53, 6.979, 16.623], [4.741, 1.016, 19.728], [0.477, 4.487, 23.806], [9.228, 7.253, 22.04], [5.135, 3.115, 18.052], [7.48, 6.932, 23.86], [7.726, 0.583, 19.673], [7.478, 3.122, 22.332], [2.227, 7.25, 22.046], [2.901, 4.724, 11.256], [3.976, 8.37, 22.336], [8.798, 4.359, 16.39], [7.478, 9.74, 23.808], [0.476, 9.737, 23.803], [2.513, 2.98, 18.059], [2.227, 2.001, 22.045], [10.165, 0.679, 18.78], [2.592, 4.903, 15.88], [3.975, 6.93, 23.864], [2.597, 6.738, 16.773], [9.228, 2.003, 22.045], [9.08, 8.553, 18.016], [6.159, 5.945, 19.038], [7.582, 7.22, 18.314], [3.977, 3.121, 22.334], [3.404, 1.226, 14.043], [10.39, 8.516, 14.944], [2.026, 4.225, 19.688], [2.227, 5.781, 23.438], [5.727, 4.536, 21.851], [3.977, 1.68, 23.86], [3.979, 9.739, 23.81], [5.784, 4.202, 19.692], [7.476, 1.682, 23.858], [9.225, 9.781, 21.849], [2.5, 0.487, 18.542], [5.936, 9.955, 19.795], [9.228, 4.53, 21.848], [0.477, 1.679, 23.864], [7.073, 0.583, 15.986], [9.263, 9.599, 19.643], [3.877, 3.602, 20.233], [9.227, 5.783, 23.432], [7.508, 8.444, 20.18], [0.478, 8.367, 22.332], [2.23, 4.529, 21.853], [6.39, 8.831, 14.571], [4.989, 2.423, 14.661], [5.802, 6.122, 15.796], [8.348, 0.318, 13.665], [0.936, 10.442, 16.62], [1.861, 3.445, 16.405], [9.602, 1.767, 11.895], [8.739, 5.649, 17.827], [3.872, 1.698, 18.375], [6.411, 4.51, 16.105], [7.112, 7.172, 16.333], [2.074, 8.457, 17.746], [5.643, 6.174, 14.053], [2.228, 1.942, 15.604], [8.57, 5.339, 14.629], [10.204, 3.944, 10.371], [8.352, 7.617, 14.257], [7.882, 2.68, 14.912], [1.365, 8.647, 14.044], [4.723, 8.401, 13.158], [2.123, 5.753, 18.53], [6.85, 4.197, 13.262]]}, "structure_after_r2SCAN": {"cell_angstrom": [10.5, 10.5, 29.0], "elements": "O O O O Si O O Si O Si O Si O O O O O Si Si O O Si Si Si O Si O O O Si O O O Si Si O O O Si O Si O O Si O Si O O Si O O O O O Si O O O O O O Si O Si Si O O O Si O O Si O O Hf O O O O O Hf O Hf Hf O O O Hf Hf O Hf Hf O O Hf Hf O O O O O O O O O Hf O O Hf Hf O O O O O O O Hf O O O Hf Hf Hf O Hf Hf O O O Hf O O O Hf O O O Hf O Hf O Hf O O O Ge O La Ge O O Ge O O O O O O O La O Ge La O La", "tags": "1110101011001110101010100111111101010000011100000000000110011100111100011122121222121121222221111111221212212122121121211121112222122112211121221111111111111111111111", "positions_angstrom": [[1.389, 8.232, 12.291], [7.785, 8.229, 9.609], [4.62, 0.513, 12.3], [5.884, 2.443, 5.408], [8.217, 0.998, 12.132], [0.564, 1.267, 5.323], [7.898, 10.355, 11.048], [8.22, 1.629, 8.208], [8.918, 5.986, 9.133], [3.12, 5.802, 10.033], [4.979, 0.571, 7.173], [3.121, 4.092, 7.59], [6.714, 8.138, 12.047], [1.845, 6.596, 9.424], [9.264, 8.454, 11.901], [8.508, 2.124, 5.168], [4.062, 10.118, 14.864], [9.2, 8.319, 5.785], [1.595, 8.13, 8.895], [8.0, 7.351, 5.179], [5.566, 0.884, 9.795], [5.835, 0.018, 8.426], [7.83, 8.748, 11.122], [1.862, 1.843, 8.685], [3.276, 1.653, 5.539], [4.292, 7.994, 8.895], [8.497, 2.137, 9.675], [0.559, 1.584, 9.623], [10.409, 6.299, 11.282], [0.165, 7.876, 11.307], [8.053, 5.024, 11.495], [3.623, 4.861, 8.872], [7.012, 6.582, 7.456], [9.316, 5.313, 10.571], [3.934, 6.487, 6.077], [2.988, 8.918, 9.208], [9.583, 1.3, 7.404], [5.411, 6.386, 5.383], [4.66, 1.943, 6.357], [0.157, 7.94, 5.136], [6.974, 6.236, 5.855], [9.66, 1.164, 15.732], [2.936, 2.262, 9.836], [9.924, 2.406, 10.402], [1.915, 0.639, 7.593], [9.534, 1.0, 5.801], [1.792, 3.168, 7.722], [2.84, 7.321, 5.218], [8.152, 7.243, 8.416], [7.395, 0.229, 8.02], [2.162, 9.77, 5.332], [4.149, 7.168, 7.519], [7.429, 4.682, 5.536], [3.195, 5.057, 6.302], [1.643, 8.293, 5.715], [4.826, 3.009, 11.321], [4.306, 6.952, 10.192], [9.048, 9.944, 5.534], [7.467, 2.858, 7.45], [0.077, 3.892, 16.532], [1.705, 10.482, 13.964], [5.449, 1.48, 11.31], [4.41, 3.12, 7.447], [1.981, 0.748, 5.948], [3.189, 3.129, 11.227], [0.382, 8.6, 9.849], [5.532, 8.977, 8.735], [2.535, 2.466, 12.508], [7.337, 3.072, 5.842], [9.196, 7.953, 7.388], [1.437, 8.235, 7.312], [8.281, 1.285, 15.028], [6.898, 1.946, 11.989], [0.214, 3.404, 19.967], [2.147, 0.713, 23.355], [0.395, 7.112, 23.779], [5.958, 9.154, 17.98], [2.15, 9.96, 21.77], [4.669, 1.128, 16.908], [5.648, 9.967, 21.767], [9.146, 0.714, 23.353], [5.648, 7.44, 21.968], [8.884, 2.428, 19.184], [5.647, 0.717, 23.351], [0.449, 8.882, 20.123], [7.373, 3.441, 20.133], [5.647, 2.19, 21.961], [5.569, 9.847, 16.148], [7.398, 8.554, 22.251], [7.398, 4.671, 23.724], [5.647, 5.966, 23.356], [0.399, 3.299, 22.253], [3.898, 4.67, 23.727], [4.035, 8.883, 20.099], [6.002, 2.639, 16.273], [2.279, 9.487, 19.503], [7.971, 2.987, 17.494], [2.5, 7.773, 14.775], [4.43, 7.065, 16.636], [4.684, 1.202, 19.63], [0.397, 4.669, 23.724], [9.148, 7.435, 21.958], [5.06, 3.303, 17.972], [7.4, 7.114, 23.778], [7.65, 0.764, 19.599], [7.398, 3.304, 22.25], [2.147, 7.432, 21.965], [2.865, 4.762, 11.237], [3.896, 8.552, 22.255], [8.719, 4.54, 16.307], [7.398, 9.921, 23.726], [0.396, 9.919, 23.721], [2.436, 3.178, 17.97], [2.147, 2.182, 21.963], [10.086, 0.856, 18.684], [2.48, 5.082, 15.778], [3.895, 7.112, 23.783], [2.497, 6.897, 16.714], [9.148, 2.185, 21.963], [8.982, 8.766, 17.913], [6.125, 6.109, 18.98], [7.499, 7.412, 18.242], [3.897, 3.303, 22.252], [3.338, 1.363, 14.026], [10.356, 8.648, 14.906], [1.932, 4.401, 19.613], [2.147, 5.963, 23.356], [5.647, 4.718, 21.769], [3.897, 1.862, 23.779], [3.899, 9.921, 23.728], [5.701, 4.377, 19.627], [7.396, 1.864, 23.776], [9.145, 9.963, 21.768], [2.427, 0.675, 18.477], [5.861, 10.14, 19.728], [9.148, 4.712, 21.767], [0.397, 1.86, 23.782], [7.019, 0.762, 15.954], [9.188, 9.782, 19.56], [3.788, 3.768, 20.147], [9.147, 5.965, 23.35], [7.434, 8.621, 20.093], [0.398, 8.549, 22.25], [2.15, 4.711, 21.772], [6.318, 9.019, 14.535], [4.932, 2.587, 14.572], [5.695, 6.274, 15.746], [8.266, 0.416, 13.634], [0.836, 10.596, 16.583], [1.773, 3.62, 16.322], [9.594, 1.816, 11.881], [8.682, 5.869, 17.703], [3.79, 1.895, 18.298], [6.336, 4.667, 16.016], [6.988, 7.343, 16.272], [2.003, 8.642, 17.666], [5.524, 6.336, 14.006], [2.155, 2.109, 15.537], [8.454, 5.524, 14.548], [10.232, 3.973, 10.332], [8.277, 7.797, 14.248], [7.799, 2.835, 14.814], [1.322, 8.792, 13.993], [4.642, 8.554, 13.132], [2.011, 5.927, 18.456], [6.736, 4.34, 13.209]]}, "run_times": ["melt and quench of 2 cells with the learned potential PET-MAD, 64 runs (166 atoms): 2,904 to 7,029 s each on 4 vCPUs (AMD EPYC, Intel Xeon).", "r²SCAN relaxation, 128 runs (166 atoms): 100 to 1,535 s each on 16 vCPUs (AMD EPYC, Intel Xeon).", "HSE06 single point, 4 runs (166 atoms): 404 to 807 s each on 16 vCPUs (AMD EPYC, Intel Xeon)."]}